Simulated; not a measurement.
{"formula": "BiAlO3", "space_group": "R3c", "property": "surface energy and band edges", "of": {"face": "(0 1 -1 2)", "terminations": ["O, with Bi at 0.25 Å beneath it as cut", "AlO, with O at 0.27 Å beneath it as cut"]}, "method": {"name": "r²SCAN on a slab", "program": "dft"}, "notes": ["The slab's two sides differ, so its energy and stress are their means, and any pair of numbers is in the order of the terminations.", "The slab is bare and stoichiometric. A learned potential (PET-OMat) chose its cut.", "The values leave out spin–orbit coupling.", "The remaining notes are on the crystal's structure and ground state.", "The measured crystal that matches it was made under high pressure, and may be only metastable at normal pressure.", "A real form can lie above another if it is made at high pressure or temperature. DFT can also misrank two forms, as r²SCAN puts rutile above anatase, and hcp Co above bcc.", "With spin–orbit coupling a gap in r²SCAN is usually too narrow, so it needn't be nearer the real one than the gap without."], "caution": "Some of these results are doubtful; see the notes after them.", "structure": {"cell": {"a": 5.373, "c": 13.357}, "sites": [["Bi", "6a", 0, 0, 0], ["Al", "6a", 0, 0, 0.2241], ["O", "18b", 0.1353, 0.3445, 0.295]], "relaxed_in": "r²SCAN", "starting_structure": "a measured one from the Crystallography Open Database", "slab": {"atoms": 50, "thickness_A": 19.1, "surface_cell": {"a": 5.37, "b": 5.43, "gamma": 90.0}}}, "values": {"mean_surface_energy_J_per_m2": null, "ionisation_energy_eV": null, "electron_affinity_eV": null}, "ground_state": {"method": "r²SCAN", "program": "dft", "energy_above_hull_meV_per_atom": 53, "magnetic_order": "none"}, "notes_on_the_results": {"notes": ["As cut, the slab has an electric field inside, from a polar cut or from charge that passes between its sides, and it wasn't relaxed. Another termination of this face needn't have one. Such a field tilts a slab's levels, and makes its energy depend on its thickness. So its figures are unreliable, and none is given as a value.", "The cut breaks 6.9 Al–O (1.87 Å) and 6.9 Bi–O (2.54 Å) bonds per nm², besides 6.9 Bi–O (2.93 Å) contacts, for the two new faces together.", "The remaining notes are on the crystal's structure and ground state.", "Another structure of this formula, one built by analogy with a form of BiGaO₃, in space group Pcca, lies 7 meV per atom below the crystal.", "Without spin–orbit coupling, a wide gap in r²SCAN of an oxide of Bi is typically within about 10% of the measured edge of absorption."], "on_the_method": {"known_error": "None applies, since it gives no value."}}, "run_times": {"this_property": ["The learned potential PET-OMat, first guess at the structure, which DFT may not use (10 atoms): 12 s on 4 vCPUs (AMD EPYC).", "The learned potential PET-OMat, screening and relaxations of candidate slabs, 5 runs (at most 128 atoms): from 74 s (1 face) to 12 min (13 faces) on 16 vCPUs (AMD EPYC), summing to 22 min.", "r²SCAN single point, 13 runs: from 15 s (50 atoms, 16 k-points, cell with vacuum) to 18 min (100 atoms, 66 k-points, cell with vacuum) on 16 vCPUs, summing to 31 min.", "r²SCAN single point, 6 runs: from 6 s (10 atoms, 112 k-points) to 29 s (20 atoms, 72 k-points) on 4 vCPUs, summing to 80 s.", "r²SCAN relaxation in a fixed cell, 4 runs (cell with vacuum): from 4.3 min (60 atoms, 6 k-points, 10 steps) to 6.9 min (100 atoms, 6 k-points, 12 steps) on 16 vCPUs, summing to 24 min.", "r²SCAN single point with band energies (100 atoms, 12 k-points, bands at 22 k-points, cell with vacuum): 5.6 min on 16 vCPUs (AMD EPYC).", "r²SCAN single point with band energies (10 atoms, 4×4×4 k-mesh, bands at 1 k-point): 4 s on 4 vCPUs (AMD EPYC).", "HSE06 single point with band energies (10 atoms, 4×4×4 k-mesh, bands at 1 k-point): 19 s on 16 vCPUs (Intel Xeon).", "Together these used 22 vCPU-hours.", "These runs were for 7 cuts of its faces together."]}}